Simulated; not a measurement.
{"property": "capture of carriers at a defect's level", "host": "monoclinic HfO₂", "formula": "HfO2", "space_group": "P2_1/c", "defect": "Ca on a site of Hf next to F on a site of O", "symbol": "Ca_Hf–F_O", "level": "(0/-1)", "lies_on": "site 2 of O's 2 kinds (3 Hf at a mean 2.08 Å in the crystal)", "series": ["Capture at the levels of Ca_Hf–F_O in monoclinic HfO₂", "Capture at the (0/-1) level of Ca_Hf in monoclinic HfO₂, alone and with a neighbouring defect", "Capture at the (0/-1) level of F_O in monoclinic HfO₂, alone and with a neighbouring defect"], "method": "Every value is calculated by DFT, and not measured, in our plane-wave PAW DFT code. Each is under its method's name: the screened hybrid HSE06; DD-r²SCAN, which is r²SCAN with a share of 1/ε∞ = 0.22 of unscreened exact exchange; the middle-range hybrid HISS; or plain r²SCAN, whose gap is too narrow. The cell has 144 sites, on r²SCAN's lattice, with one mean-value k-point and smooth cutoffs centred on 510 eV (HSE06 and HISS) and 570 eV (DD-r²SCAN and r²SCAN). Each charge's start came from a search of many sites, shapes and spins in r²SCAN and HSE06, on an earlier build. HSE06 relaxed those starts. To find two states that a downhill path joins, one charge's structure is then given the other charge and relaxed. Each method relaxed both states at those spins, and followed each along the line through the minima, with closed shells kept unpolarised. Lower electronic states were searched for at both minima's structures, and not at the other points. The points take a looser SCF tolerance than the default, which moved a test's energy by under 0.2 meV. Where the carrier leaves its orbital on the defect, the difference of the two curves is extended as a straight line. Levels have Kumagai and Oba's correction (Phys. Rev. B 89, 195205), and count from that method's own band edges. The ions beyond the cell are added, as a second vibration that a point charge displaces, to the relaxation energies, Huang–Rhys factors, light, barriers and cross-sections. Cross-sections follow Alkauskas, Yan and Van de Walle (Phys. Rev. B 90, 075202), on each method's anharmonic curves. All take HSE06's electron–phonon coupling with the bands within 26 meV of the edge, uncorrected for the cell's charge, and a point charge's Sommerfeld factor at HSE06's harmonic mean mass. That analysis is by our own code. There is no spin–orbit coupling, dispersion term, vibrational entropy or narrowing of the gap by vibrations.", "lab_check": {"result": "This kind missed most of the marks that were set before it was compared with measurements. Only its levels passed. The figures are HSE06's, mostly for Si, Ge and GaN, and no gate oxide or silicon nitride was checked.", "levels": "Passed in HSE06 and DD-r²SCAN, and missed in the other two. 55 of 57 were found, and missed by 0.13 eV on average (10% of the gap), and by up to 0.67. DD-r²SCAN's missed by 0.13, HISS's by 0.18 and r²SCAN's by 0.28. Differences within a host missed by 0.14 eV, which is 90% of their mean size, though those over 0.2 eV had the right sign in 93% of pairs. The only three in oxides (Ga₂O₃ and ZnO) were all about 0.4 eV too shallow (34 to 71% of their depth). HSE06's gaps of GaN and AlN are 8% too narrow, and the other hybrids' 5 to 16% too wide. Oxides' gaps may be further off.", "relaxation_energies": "Missed. 20 were too large by 0.17 eV on average (53% of the measured mean), as an offset and not a factor, and the other hybrids' were larger still. In GaN about 0.07 eV of that comes from how the measured ones are defined. Changes within a host were good to 28%, and those over 0.1 eV had the right sign in 96% of pairs. Ten phonon energies were 37% too low, largely as they leave out the ions beyond the cell.", "light": "Missed. All 16 energies were too low, by 0.45 eV on average (17%; DD-r²SCAN's missed by 12% and HISS's by 11%) and by up to 1.3 in ZnO, though changes over 0.2 eV within a host all had the right sign. Ten widths in GaN were within 11% on average, but their order was unreliable.", "cross_sections": "Missed badly. 30 of 44 got a value. The 16 that release under three times their relaxation energy were off by a median factor of 10, and by up to 10⁵. The other 14 were off by a median factor of about 6,000, and by up to 10¹⁰ or more, nearly all too low, as were all 7 at attractive centres.", "barriers": "Missed. The cross-sections' own had a value for only 11, which missed by 0.02 eV on average, or as much as their size. Of the 16 classical barriers on the curves, 8 were under 0.1 eV, and the rest were 0.12 to 2.3 eV. So a high barrier or a small cross-section here doesn't show that the real capture is slow."}, "known_error": "A random sample, of 69 levels of 25 defects, was repeated in HSE06 in a cell about twice as large, at one k-point. In gaps over 2 eV the levels moved by 0.3% of the gap on average, the relaxation energies by 1.5% of their mean and the barriers by 5% of theirs. In narrower gaps those were 1.3%, 7% and 27%, the last mostly in a few cases. Cross-sections typically moved under twofold, but at worst by over 10⁵ (in Ge). By the later, fuller set of those repeats, about one in nine distances between the minima, and one in seven Huang–Rhys factors, moved by 10% or more. Searching 26 crossings in all coordinates changed their barriers by about 20% of their mean, and lowered 5 by over 0.1 eV. In a small cell, VASP's HSE06 repeated 172 sums of the two relaxation energies to 0.3% of their mean in the wider gaps, and to 0.5% in the narrower. In one more it ended in another electronic state, and was 55% higher. A barrier that rests on an extended curve is rough. Searching 61 defects again, with three times the random moves, found a lower state at 7 of their 183 stable charges (4%).", "definitions": "Q is the mass-weighted distance along the straight line from the higher charge's minimum (x = 0) to the lower's (x = 1). A charge's relaxation energy is its energy at the other's structure above its own minimum. Its phonon energy is from the cell's curvature along Q about that minimum, and its Huang–Rhys factor counts the phonons in its relaxation. A barrier on the curves is the least classical energy at which the two states meet, with the carrier at its band's edge. Tunnelling or a crossing off the line can make a real activation energy far lower, and a repulsive centre's field adds to it. Marcus's is (released − λ)²/4λ, for the mean relaxation energy λ, where the two are within twofold. A capture is inverted if it releases more than the final charge's relaxation energy. Light's energies are vertical ones, between the level and that band's edge. They're given where they lie in the gap and both charges keep the carrier on the defect, and don't show that it glows. A width is at half height, for a Gaussian. It takes one vibration along the line for all those in the cell, and so is narrower than they would give wherever soft and stiff ones both take part. A cross-section is for direct capture by many phonons alone, into one final structure, and is the coefficient over √(3kT/m), with the density-of-states mass. It leaves out capture through excited or hydrogen-like states, other vibrations, Auger capture and light, so a real one can be far larger. The carrier is taken to be in its band, though many oxides trap holes by themselves. A host's atom between the sites, with an empty site beside it, has sometimes just swung aside by about 1 Å, with its bonds whole. A small v is a vacancy.", "notes_with_values_in_HSE06_unless_they_name_another_method": ["In this host HSE06 traps a hole with no defect, about 0.11 eV from its band's edge. So a defect binds one only by as much as its level is deeper than that.", "Some of these results are doubtful; see the notes after them."], "band_gap_eV": {"HSE06": 5.72, "DD-r²SCAN": 6.58, "HISS": 6.58, "r²SCAN": 4.59}, "level_above_valence_band_eV": {"HSE06": 0.71, "DD-r²SCAN": 1.16, "HISS": 1.18, "r²SCAN": 0.05}, "distance_between_the_minima_u½Å": {"HSE06": 3.46, "DD-r²SCAN": 3.45, "HISS": 3.46, "r²SCAN": 3.18}, "longest_move_of_an_atom_Å": {"HSE06": 0.22, "DD-r²SCAN": 0.21, "HISS": 0.21, "r²SCAN": 0.2}, "part_of_each_relaxation_energy_from_ions_beyond_the_cell_eV": 0.28, "states": [{"charge": 0, "net_spin_μB": 1, "structure_in_HSE06": "One Ca lies on a 7-fold site of Hf, with 1 F at 2.22 Å and 6 O at 2.24 to 2.38 Å. One F lies on a 3-fold site of O, with 2 Hf at 2.09 to 2.23 Å, 1 Ca at 2.22 Å and 2 O at 2.48 to 2.61 Å. Those two atoms are 2.22 Å apart.", "relaxation_is_a_rough_one_from_an_extended_curve_in": "HSE06, DD-r²SCAN, HISS and r²SCAN", "relaxation_energy_eV": {"HSE06": 1.14, "DD-r²SCAN": 1.33, "HISS": 1.47, "r²SCAN": 1.12}, "phonon_energy_meV": {"HSE06": 29, "DD-r²SCAN": 29, "HISS": 30, "r²SCAN": 24}, "Huang_Rhys_factor": {"HSE06": 33.0, "DD-r²SCAN": 39.0, "HISS": 42.0, "r²SCAN": 39.0}}, {"charge": -1, "net_spin_μB": 0, "structure_in_HSE06": "One Ca lies on a 7-fold site of Hf, with 6 O at 2.18 to 2.38 Å and 1 F at 2.24 Å. One F lies on a 3-fold site of O, with 2 Hf at 2.09 to 2.22 Å, 1 Ca at 2.24 Å and 2 O at 2.47 to 2.61 Å. Those two atoms are 2.24 Å apart.", "relaxation_energy_eV": {"HSE06": 1.66, "DD-r²SCAN": 1.69, "HISS": 1.76, "r²SCAN": 1.37}, "phonon_energy_meV": {"HSE06": 31, "DD-r²SCAN": 31, "HISS": 32, "r²SCAN": 30}, "Huang_Rhys_factor": {"HSE06": 48.0, "DD-r²SCAN": 49.0, "HISS": 50.0, "r²SCAN": 40.0}}], "electron_capture": {"reaction": "Ca_Hf–F_O(0) + e⁻ → Ca_Hf–F_O(-1)", "centre": "neutral", "energy_released_eV": {"HSE06": 5.01, "DD-r²SCAN": 5.42, "HISS": 5.4, "r²SCAN": 4.54}, "barrier_rests_on_an_extended_curve_in": "DD-r²SCAN", "Marcus's_barrier_eV": {"HSE06": 2.33, "DD-r²SCAN": "over 2.5", "HISS": 2.22, "r²SCAN": 2.18}, "emitted_light_eV": {"HSE06": 3.35, "DD-r²SCAN": 3.73, "HISS": 3.64, "r²SCAN": 3.17}, "its_width_at_0_K_eV": {"HSE06": 0.63, "DD-r²SCAN": 0.64, "HISS": 0.65, "r²SCAN": 0.61}, "doubts_on_the_cross_section": "In HSE06 the capture releases over three times its relaxation energy, where one vibration gives far too little, and other routes usually take over.", "direct_multiphonon_cross_section_at_300_K_cm²": {"HSE06": "under 1e-24", "DD-r²SCAN": "under 1e-24", "HISS": "under 1e-24", "r²SCAN": "under 1e-24"}, "in_HSE06": {"coupling_eV_per_u½Å": 0.012, "coupling_taken_at": "Ca_Hf–F_O(0)", "Sommerfeld_factor_at_300_K": 1.0}}, "hole_capture": {"reaction": "Ca_Hf–F_O(-1) + h⁺ → Ca_Hf–F_O(0)", "centre": "attractive", "energy_released_eV": {"HSE06": 0.71, "DD-r²SCAN": 1.16, "HISS": 1.18, "r²SCAN": 0.05}, "barrier_rests_on_an_extended_curve_in": "HSE06, DD-r²SCAN, HISS and r²SCAN", "barrier_on_the_curves_eV": {"HSE06": 0.06, "DD-r²SCAN": 0.01, "HISS": 0.02}, "Marcus's_barrier_eV": {"HSE06": 0.09, "DD-r²SCAN": 0.02, "HISS": 0.03, "r²SCAN": 0.29}, "absorbed_light_that_frees_the_carrier_eV": {"HSE06": 2.37, "DD-r²SCAN": 2.85, "HISS": 2.94, "r²SCAN": 1.42}, "doubts_on_the_cross_section": "A value over 1.4e-14 cm² passes what s-wave scattering allows at 300 K, so it only shows that the capture is very fast.", "direct_multiphonon_cross_section_at_300_K_cm²": {"HSE06": 2e-14, "DD-r²SCAN": 1.1e-13, "HISS": 6.9e-14, "r²SCAN": 3.9e-18}, "its_range_among_the_hybrids_in_decades": 0.7, "in_HSE06": {"coupling_eV_per_u½Å": 0.015, "coupling_taken_at": "Ca_Hf–F_O(0)", "Sommerfeld_factor_at_300_K": 15.0, "coefficient_at_300_K_cm³_per_s": 1.3e-07, "cross_section_cm²": {"150 K": 2.5e-14, "450 K": 1.8e-14}, "its_activation_energy_near_300_K_eV": -0.01}}, "agreement_between_methods": {"the_level_lies": {"in the gap's lower half": "HSE06, DD-r²SCAN, HISS and r²SCAN"}, "the_lower_barrier_on_the_curves_is": {"the hole's": "HSE06, DD-r²SCAN, HISS and r²SCAN"}, "the_electron's_capture_is": {"inverted": "HSE06, DD-r²SCAN, HISS and r²SCAN"}, "the_hole's_capture_is": {"not inverted": "HSE06, DD-r²SCAN, HISS and r²SCAN"}, "range_of_λ_among_the_hybrids_as_percent_of_its_mean": 14}, "atoms_in_HSE06": {"orbital_that_takes_the_carrier": "By Löwdin's projections at x = 0.5 and one k-point, which can make like atoms differ, it has 52% on O5 (mostly p) and 28% on O10 (mostly p), and 7% on the half of the atoms that is furthest from the defect.", "bonds_and_near_distances_that_change_most_Å_from_0_to_-1": ["O5–O10 2.13 → 2.47", "O5–Ca1 2.341 → 2.184", "O12–Hf4 2.123 → 2.268", "Hf5–O10 2.220 → 2.094", "Hf3–O11 2.083 → 2.178", "Hf4–O5 2.046 → 1.957", "Hf3–O5 2.123 → 2.040"], "columns": "atom | place at x = 0, in Å from the defect's middle | move to x = 1, in Å | moments at x = 0 and 1, in μB | Bader charges likewise", "nearest_atoms": ["Ca1 | -0.64 -0.83 0.37 | -0.01 0.00 -0.01 | 0.03 0.00 | 1.61 1.60", "F1 | 0.64 0.83 -0.37 | -0.01 0.02 0.00 | 0.00 0.00 | -0.81 -0.81", "Hf1 | 2.39 1.93 -0.08 | 0.00 -0.01 -0.01 | 0.00 0.00 | 2.78 2.77", "Hf2 | -0.21 1.46 -2.33 | -0.01 0.00 0.00 | 0.00 0.00 | 2.78 2.78", "O1 | -1.34 -2.31 -1.16 | -0.02 -0.01 -0.01 | 0.00 0.00 | -1.40 -1.40", "O2 | 0.18 -0.04 2.34 | 0.01 0.02 0.00 | 0.01 0.00 | -1.35 -1.35", "O3 | -1.79 -2.38 1.59 | -0.03 -0.01 0.01 | 0.00 0.00 | -1.40 -1.40", "O4 | -2.27 0.44 1.41 | -0.02 0.01 0.01 | 0.00 0.00 | -1.41 -1.41", "O5 | 1.49 -1.78 0.65 | -0.22 -0.05 0.01 | 0.58 0.00 | -0.99 -1.35", "O6 | -1.73 0.38 -1.36 | -0.01 0.01 -0.01 | 0.00 0.00 | -1.40 -1.41", "O7 | 1.55 2.51 -1.95 | 0.00 0.00 -0.01 | 0.00 0.00 | -1.37 -1.37", "O8 | 1.11 3.33 0.64 | 0.01 0.00 -0.01 | 0.00 0.00 | -1.36 -1.36", "O9 | 0.98 -0.08 -2.95 | 0.00 0.01 0.00 | 0.00 0.00 | -1.36 -1.37", "Hf3 | 1.82 -1.10 2.63 | 0.00 -0.07 -0.12 | 0.00 0.00 | 2.75 2.75", "Hf4 | 2.33 -3.45 -0.19 | -0.04 0.12 0.10 | 0.00 0.00 | 2.77 2.75", "O10 | 3.37 -2.25 1.53 | 0.15 -0.04 0.03 | 0.33 0.00 | -1.21 -1.41", "O11 | 2.52 0.32 3.98 | 0.00 -0.02 -0.03 | 0.00 0.00 | -1.41 -1.41", "O12 | 3.39 -4.90 -1.32 | 0.00 0.01 0.01 | 0.00 0.00 | -1.41 -1.41", "Hf5 | 4.07 -3.78 2.98 | 0.01 0.03 -0.02 | 0.02 0.00 | 2.77 2.77"]}, "curves_in_HSE06": {"columns": "x | Q in u½Å | the cell's energy in eV above its own minimum, of Ca_Hf–F_O(0) | of Ca_Hf–F_O(-1). Brackets mark a point that the curve leaves out, as one charge's electrons are changing their state there or before it, and a dash one that wasn't obtained.", "points": ["-1.35 | -4.68 | 2.618 | (8.099)", "-1.02 | -3.53 | 1.418 | 5.932", "-0.69 | -2.39 | 0.618 | 4.083", "-0.36 | -1.24 | 0.159 | 2.593", "0.00 | 0.00 | 0.000 | 1.379", "0.25 | 0.86 | 0.070 | 0.768", "0.50 | 1.73 | 0.263 | 0.338", "0.75 | 2.59 | 0.531 | 0.084", "1.00 | 3.46 | (0.567) | 0.000", "1.32 | 4.57 | (0.698) | 0.139", "1.67 | 5.78 | (1.139) | 0.600", "2.02 | 7.00 | (1.915) | 1.401", "2.39 | 8.28 | (3.088) | 2.602"]}, "host_crystal": {"primitive_cell_Å": ["5.1136 0.0000 -0.0068", "0.0000 5.1816 0.0000", "-0.8647 0.0000 5.2237"], "supercell_matrix": [[-1, 2, -1], [1, 2, 1], [2, -1, -1]], "nearest_image_Å": 12.4, "means_over_directions_in_r²SCAN": {"optical_permittivity": 4.55, "static_permittivity": 17.6, "mean_longitudinal_optical_phonon_meV": 83}, "masses_of_one_band_and_valley_in_HSE06": {"electron": {"density_of_states": 1.6, "harmonic_mean": 1.3}, "hole": {"density_of_states": 3.1, "harmonic_mean": 2.7}}}, "notes_on_the_results": {"notes_with_values_in_HSE06_unless_they_name_another_method": ["Ca_Hf–F_O(0) is never the lowest charge (a negative U), by at least 0.25 eV: +1 and -1 are equal at 0.96 eV from the valence band's edge."]}, "run_times": ["HSE06 relaxation and search for lower electronic states in our DFT code, 3 runs (144 atoms): 27 to 36 s each on one H100.", "HSE06 in our DFT code: both charges' relaxations, the points of both curves, and the searches for lower electronic states (144 atoms): 256 s on one H100.", "HSE06 relaxation of the perfect supercell, and band edges in the primitive cell, in our DFT code (144 atoms): 19 s on one H200.", "HSE06 electron–phonon couplings with the band edges in our DFT code (144 atoms): 124 s on one H100.", "DD-r²SCAN in our DFT code: both charges' relaxations, the points of both curves, and the searches for lower electronic states (144 atoms): 358 s on one H100.", "DD-r²SCAN relaxation of the perfect supercell, and band edges in the primitive cell, in our DFT code (144 atoms): 26 s on one H200.", "HISS in our DFT code: both charges' relaxations, the points of both curves, and the searches for lower electronic states (144 atoms): 372 s on one H100.", "HISS relaxation of the perfect supercell, and band edges in the primitive cell, in our DFT code (144 atoms): 49 s on one H200.", "r²SCAN in our DFT code: both charges' relaxations, the points of both curves, and the searches for lower electronic states (144 atoms): 1,524 s on 32 vCPUs (AMD EPYC 9755).", "r²SCAN relaxation of the perfect supercell, and band edges in the primitive cell, in our DFT code (144 atoms): 21 s on 32 vCPUs (AMD EPYC)."]}